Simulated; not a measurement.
{"formula": "Sr2Te3O8", "space_group": "C2/c", "property": "Seebeck coefficient against doping and temperature", "of": {"carriers": "electrons"}, "method": {"name": "Boltzmann equation at a constant relaxation time, on r²SCAN's bands with spin–orbit coupling", "program": "The DFT code and BoltzTraP2 26.3.1", "known_error": "In our only tests with gaps over 1 eV in r²SCAN, on three oxides and TiCoSb, whose gaps reach 2.2 eV, it fell short of all 14 measured coefficients, typically by a third. Our checks add no k-points between the lines that a note describes, so a value can occasionally be off by several times what they show, above all where many bands cross near an edge, as in a supercell."}, "notes": ["Each mass is that of one parabolic band with as many electrons and the same conductivity or Seebeck coefficient.", "The values without an axis are for grains of all orientations side by side. In so low a symmetry the axes are the conductivity's principal ones, which are found anew at each doping and temperature.", "While one sign of carrier conducts, the coefficient depends on how the relaxation time changes with energy, and not on its length. The second set of values has scattering in proportion to the density of states, which in doped crystals missed measurements by more, nearly always falling short, and sometimes had the wrong sign.", "The highest power factor is sought among the dopings of 10¹⁷ to 10²¹ per cm³ that give the coefficient the carriers' own sign, and leave the Fermi level within 0.5 eV of the gap.", "Doping only moves the Fermi level in the static crystal's bands, which is crude at 10²¹ per cm³. Phonon drag and polarons are left out, and whether the crystal can be so doped or so heated isn't calculated.", "The remaining notes are on the crystal's structure and ground state.", "The gap in r²SCAN is typically 20 to 30% too narrow, by our tests."], "values": {"net_doping_per_cm3": [1e+18, 1e+19, 1e+20, 1e+21], "seebeck_coefficient_microvolt_per_K": {"300 K": [-650, -452, -257, -75], "600 K": [-715, -516, -318, -124], "900 K": [-743, -545, -346, -147]}, "seebeck_coefficient_with_scattering_by_density_of_states_microvolt_per_K": {"300 K": [-601, -403, -213, -64], "600 K": [-690, -492, -296, -114], "900 K": [-732, -533, -336, -144]}, "seebeck_coefficient_by_axis_microvolt_per_K": {"best conducting": {"300 K": [-654, -456, -261, -76], "600 K": [-718, -519, -321, -127], "900 K": [-746, -548, -349, -149]}, "second": {"300 K": [-650, -452, -257, -77], "600 K": [-712, -514, -316, -118], "900 K": [-738, -540, -341, -140]}, "third": {"300 K": [-629, -431, -237, -67], "600 K": [-702, -504, -306, -116], "900 K": [-736, -537, -339, -142]}}, "conductivity_over_relaxation_time_1e18_per_ohm_m_s": {"300 K": [0.017, 0.17, 1.6, 13], "600 K": [0.013, 0.13, 1.3, 11], "900 K": [0.011, 0.11, 1.1, 9.3]}, "conductivity_over_relaxation_time_by_axis_1e18_per_ohm_m_s": {"best conducting": {"300 K": [0.033, 0.33, 3.2, 27], "600 K": [0.027, 0.27, 2.6, 23], "900 K": [0.022, 0.22, 2.2, 20]}, "second": {"300 K": [0.0092, 0.091, 0.89, 7.2], "600 K": [0.0071, 0.071, 0.7, 5.9], "900 K": [0.0058, 0.058, 0.57, 4.9]}, "third": {"300 K": [0.0075, 0.075, 0.71, 4.7], "600 K": [0.0052, 0.051, 0.5, 3.9], "900 K": [0.0041, 0.041, 0.4, 3.4]}}, "fermi_level_above_the_conduction_band_bottom_eV": {"300 K": [-0.13, -0.07, -0.01, 0.09], "600 K": [-0.32, -0.2, -0.08, 0.07], "900 K": [-0.53, -0.35, -0.17, 0.04]}, "conductivity_mass_in_electron_masses": {"300 K": [1.7, 1.7, 1.7, 2.2], "600 K": [2.2, 2.2, 2.2, 2.6], "900 K": [2.6, 2.6, 2.7, 3.0]}, "seebeck_mass_in_electron_masses": {"300 K": [3.4, 3.4, 3.3, 2.6], "600 K": [2.8, 2.8, 2.7, 2.4], "900 K": [2.3, 2.3, 2.3, 2.0]}, "highest_power_factor_over_relaxation_time_1e10_W_per_m_K2_s": {"300 K": 13, "600 K": 20, "900 K": 22}, "doping_at_that_power_factor_per_cm3": {"300 K": 3e+20, "600 K": 5e+20, "900 K": 6e+20}, "seebeck_coefficient_at_that_power_factor_microvolt_per_K": {"300 K": -172, "600 K": -184, "900 K": -190}, "gap_of_these_bands_eV": 4.16}, "structure": {"cell": {"a": 14.113, "b": 6.149, "c": 13.058, "beta": 95.86}, "sites": [["Sr", "8f", 0.224, 0.1751, 0.3521], ["Te", "4e", 0, 0.8913, 0.25], ["Te", "8f", 0.1394, 0.1481, 0.0737], ["O", "8f", 0.0568, 0.076, 0.3501], ["O", "8f", 0.1241, 0.0874, 0.6687], ["O", "8f", 0.1951, 0.3312, 0.1753], ["O", "8f", 0.2454, 0.0065, 0.0302]], "relaxed_in": "r²SCAN", "starting_structure": "a guess, made by putting other elements into another crystal's structure, and relaxing or resizing it with learned potentials"}, "ground_state": {"method": "r²SCAN", "program": "dft", "energy_above_hull_meV_per_atom": 40, "magnetic_order": "none"}, "notes_on_the_results": {"notes": ["The bands have a gap of 4.16 eV, against a gap of 4.18 eV without spin–orbit coupling.", "The sums count the calculated bands' states within 1.2 eV of the band edges, with BoltzTraP2's limit on the Fermi function's argument (fd._FD_XMAX) set to 60. For the second set, our script finds the mean squared velocity at each energy in bins of 0.005 meV, on up to eight randomly shifted k-meshes.", "BoltzTraP2 interpolated the bands from 1,343 k-points that symmetry leaves distinct, and misses further points near the edges by about 1 meV. The crystal's lattice planes lie up to 13.0 Å apart, so each k-point near a band edge was put on a line of 16 across the zone, at right angles to those planes. As a check, the sums were repeated with lines of half as many, and with a Fourier series that is smoother from one line to the next, each time with other random shifts. That changes the given tables of Seebeck coefficients and conductivities by 2% or less, with a coefficient's size taken as at least 86 μV/K and at most 500."]}, "run_times": {"this_property": ["r²SCAN+SOC single point with band energies, 3 runs (26 atoms, 24 k-points): from 48 s (bands at 40 k-points) to 3.2 min (bands at 111 k-points) on 16 vCPUs (Intel Xeon), summing to 5.1 min.", "r²SCAN+SOC single point with band energies, 8 runs (26 atoms, 24 k-points): from 2.9 min to 26 min (both of those: bands at 151 k-points) on 16 vCPUs (Intel Xeon), summing to 73 min.", "BoltzTraP2, band interpolation and Boltzmann transport, 3 runs (26 atoms, 27 bands): from 37 s (675 irreducible k-points) to 58 s (1,343 irreducible k-points) on 4 vCPUs (AMD EPYC), summing to 2.2 min.", "Together these used 21 vCPU-hours."]}}